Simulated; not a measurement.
{"formula": "Sr7CaMnTi7O24", "space_group": "R3m", "property": "relaxed structure and formation energy", "method": {"name": "r²SCAN+U (U = 1.7 eV on Mn and 1.4 eV on Ti)", "program": "dft", "known_error": "On oxides and halides with a U in our tests, it missed measured formation enthalpies by 0.03 eV per atom and volumes by 1% on average. Its competing phases and elements may have used any of our builds. Put on one zero, their energies agreed within 0.13 meV per atom in nine of ten, but about one magnetic run in fifty ended in another state."}, "notes": ["The hull is built from a list of measured and predicted phases of these elements, in the same method. Most of those were relaxed by a learned potential and then loosely by DFT, which in a few left the potential's cell as it was.", "The energies of the metals with a U, and of O₂, F₂ and Cl₂, each have a shift that is fitted to measured formation enthalpies.", "A label such as Sr1 counts that element's sites, in the structure's order.", "The formation energy is relative to fcc Sr (ferromagnetic in r²SCAN, unlike the real metal; the moments lower that metal by about 8 meV per Sr atom), fcc Ca, Mn's fitted energy, Ti's fitted energy and O₂'s fitted energy.", "Our list of phases has no other structure of this formula, so none was compared.", "The relaxed crystal is itself among the listed phases, one from the Materials Project.", "In our tests on oxides, the gap in r²SCAN with a U missed measured ones by 0.5 eV on average, and was about as often too wide as too narrow.", "r²SCAN+U can choose the wrong magnetic order, or give one to a crystal that really has none."], "caution": "Some of these results are doubtful; see the notes after them.", "values": {"formation_energy_eV_per_atom": -3.336, "energy_above_hull_meV_per_atom": 10, "band_gap_eV": 2.16, "density_g_per_cm3": 5.03, "volume_Å3_per_atom": 11.77, "magnetic_order": "antiferromagnetic", "kind_of_order_is_decided_in_this_method": true, "net_moment_μB_per_formula_unit": 0.0, "dimensions_of_bonding": 3, "is_polar": true, "nearest_neighbours_Å": {"Mn–O": 1.91, "Ti–O": 1.92, "Ca–O": 2.61, "Sr–O": 2.72}, "neighbours": {"Sr1, Sr2 and Sr3": "12 O at 2.72 to 2.78 Å [SrO₁₂ cuboctahedron]", "Ca": "12 O (3 at 2.61, 6 at 2.73 and 3 at 2.86 Å) [CaO₁₂ cuboctahedron]", "Mn": "6 O at 1.91 Å [MnO₆ octahedron]", "Ti1, Ti2 and Ti3": "6 O at 1.92 to 1.99 Å [TiO₆ octahedron]", "O1": "1 Mn at 1.91 Å, 1 Ti at 1.99 Å (Mn–O–Ti 179°) and 4 Sr (1 at 2.72, 2 at 2.74 and 1 at 2.76 Å)", "O2 and O6": "2 Ti at 1.92 to 1.95 Å (178 to 179° apart), 3 Sr at 2.73 to 2.78 Å and 1 Ca at 2.73 to 2.86 Å", "O3 and O5": "2 Ti at 1.93 to 1.98 Å (178 to 179° apart) and 4 Sr at 2.74 to 2.78 Å", "O4": "1 Mn at 1.91 Å, 1 Ti at 1.97 Å (Mn–O–Ti 178°), 1 Ca at 2.61 Å and 3 Sr (2 at 2.74 and 1 at 2.78 Å)"}, "shortest_distances_of_other_pairs_Å": {"Ca–Mn": 3.24, "Ca–Ti": 3.33, "Sr–Mn": 3.35, "Sr–Ti": 3.36, "Sr–Ca": 3.82, "Sr–Sr": 3.87, "Ti–Ti": 3.87, "Mn–Ti": 3.88}, "lowest_mixture_of_other_formulas": [{"formula": "SrTiO3", "space_group": "I4/mcm", "share_of_atoms": 0.5, "formation_energy_eV_per_atom": -3.459, "structure_is_from": "the Materials Project"}, {"formula": "Sr3MnTi2O9", "space_group": "P-3m1", "share_of_atoms": 0.375, "formation_energy_eV_per_atom": -3.16, "structure_is_from": "Alexandria"}, {"formula": "CaTiO3", "space_group": "Pnma", "share_of_atoms": 0.125, "formation_energy_eV_per_atom": -3.455, "structure_is_from": "the Materials Project"}], "energy_above_that_mixture_meV_per_atom": 10}, "structure": {"cell": {"a": 11.001, "c": 13.478}, "sites": [["Sr", "3a", 0, 0, 0], ["Sr", "9b", 0.1661, 0.8339, 0.3315], ["Sr", "9b", 0.1675, 0.8325, 0.8326], ["Ca", "3a", 0, 0, 0.49], ["Mn", "3a", 0, 0, 0.2496], ["Ti", "3a", 0, 0, 0.7471], ["Ti", "9b", 0.1661, 0.8339, 0.5813], ["Ti", "9b", 0.1669, 0.8331, 0.0821], ["O", "9b", 0.0821, 0.9179, 0.1683], ["O", "9b", 0.0834, 0.9166, 0.6668], ["O", "9b", 0.2496, 0.7504, 0.5004], ["O", "9b", 0.2525, 0.7475, 1.0003], ["O", "18c", 0.0007, 0.2514, 1.0002], ["O", "18c", 0.0858, 0.4187, 0.1665]], "relaxed_in": "r²SCAN+U (U = 1.7 eV on Mn and 1.4 eV on Ti)", "before_relaxation": {"source": "a calculated one from the Materials Project", "space_group": "R3m", "cell": {"a": 11.089, "c": 13.584}, "sites": [["Sr", "3a", 0, 0, 0], ["Sr", "9b", 0.1659, 0.8341, 0.3318], ["Sr", "9b", 0.1674, 0.8326, 0.8326], ["Ca", "3a", 0, 0, 0.4977], ["Mn", "3a", 0, 0, 0.2494], ["Ti", "3a", 0, 0, 0.7483], ["Ti", "9b", 0.1663, 0.8337, 0.582], ["Ti", "9b", 0.1671, 0.8329, 0.0823], ["O", "9b", 0.0826, 0.9174, 0.1665], ["O", "9b", 0.0829, 0.9171, 0.6643], ["O", "9b", 0.2498, 0.7502, 0.4988], ["O", "9b", 0.2515, 0.7485, 0.9992], ["O", "18c", 0.0006, 0.2505, 0.9992], ["O", "18c", 0.0852, 0.418, 0.1653]]}}, "notes_on_the_results": {"notes": ["DFT reaches this structure both by itself and after a learned potential has taken the relaxation's first steps. No distortion of lower symmetry was looked for, except any that an order of spins or orbitals brings, so the crystal may be unstable against one.", "Through its 12 O, Sr1 shares faces with 6 Sr, 1 Mn and 7 Ti, and corners with 12 Sr. Through its 12 O, Sr2 shares faces with 4 Sr, 2 Ca, 1 Mn and 7 Ti, and corners with 12 Sr. Through its 12 O, Sr3 shares faces with 6 Sr, 1 Mn and 7 Ti, and corners with 8 Sr and 4 Ca. Through its 12 O, Ca shares faces with 6 Sr, 1 Mn and 7 Ti, and corners with 12 Sr. Through its 6 O, Mn shares faces with 7 Sr and 1 Ca, and corners with 6 Ti. Through their 6 O, Ti1 and Ti2 each share faces with 7 Sr and 1 Ca, and corners with 6 Ti (Ti–O–Ti 178 to 179°). Through its 6 O, Ti3 shares faces with 7 Sr and 1 Ca, and corners with 2 Mn and 4 Ti (Ti–O–Ti 179°).", "In rougher runs, whose k-points may differ, another magnetic order lies only 2.0 meV per Mn above the one that is given, and has a gap in r²SCAN+U that is about 0.4 eV narrower.", "Occupations of the d shells' natural orbitals, out of 1 for each spin, with U = 1.7 eV on Mn and 1.4 eV on Ti: Mn, majority 0.99 × 3, 0.47 × 2 and minority 0.32 × 2, 0.14 × 3; Ti1, 0.29 × 2, 0.18 × 3 in both spins; Ti2, 0.29 × 2, 0.18 × 3 in both spins; Ti3, 0.30, 0.28, 0.19 × 2, 0.18 in both spins.", "Whether the band gap is direct is left open, since the calculated cell, of 80 atoms, is nearly 16 copies of a smaller one, whose bands it folds together."]}, "run_times": {"relaxation_and_ground_state": ["The learned potential PET-OMat, first guess at the structure, which DFT may not use (40 atoms): 18 s on 4 vCPUs (AMD EPYC).", "r²SCAN+U single point, 8 runs (spin-polarised): from 19 s (40 atoms, 16 k-points, light settings) to 3.8 min (80 atoms, 50 k-points) on 4 vCPUs, summing to 11 min.", "r²SCAN+U single point, 2 runs (40 atoms, spin-polarised): 10 s (3×3×3 k-mesh, light settings) and 52 s (108 k-points) on 16 vCPUs (AMD EPYC).", "r²SCAN+U relaxation, 2 runs (40 atoms, 3×3×3 k-mesh, spin-polarised): 19 s (5 steps) and 23 s (6 steps) on 16 vCPUs (AMD EPYC).", "r²SCAN+U single point (40 atoms, 3×3×3 k-mesh, light settings): 26 s on 4 vCPUs (AMD EPYC 9R45).", "r²SCAN+U single point (40 atoms, 3×3×3 k-mesh, light settings): 42 s on 16 vCPUs (AMD EPYC).", "r²SCAN+U single point with band energies, 2 runs (80 atoms, 50 k-points, spin-polarised): 7 s (bands at 3 k-points) and 8 s (bands at 13 k-points) on one H100 GPU.", "Together these used 87 vCPU-minutes and 14 s of an H100."]}}